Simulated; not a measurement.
{"title": "A matched pair for the selective deposition of HfO₂: HfCp₂Me₂, with Hacac as the inhibitor, on W(110) and on SiO₂", "precursor": "HfCp₂Me₂ [bis(cyclopentadienyl)dimethylhafnium]", "inhibitor": "Hacac [acetylacetone (enol)]", "co-reactant": "H₂O [water]", "series": ["Selective deposition: each precursor, after Hacac [acetylacetone (enol)], on two surfaces. The first is bare W(110), and the second is amorphous SiO₂ with 4.1 OH per nm²", "Selective deposition: HfCp₂Me₂ [bis(cyclopentadienyl)dimethylhafnium], after each inhibitor, on two surfaces. The first is bare W(110), and the second is amorphous SiO₂ with 4.1 OH per nm²"], "method": "Plane-wave PAW DFT, on periodic slabs. Learned potentials quenched any glass and proposed the poses and paths, and r²SCAN+rVV10 refined the lowest, so it gives the structures, bond lengths and charges. The other functionals' energies are single points on those structures, with hybrids only where the slab has a gap. A lower pose or path may exist, and only a few sorts of first reaction were searched. On a layer those were up to three sorts at what is left of the surface, and one attack on the inhibitor.", "known_errors": "Such calculations failed our test of whether they predict a measured selectivity. A kinetic rule, which we fixed beforehand, turned their energies into a call of growth on one surface, on the other, or with no selectivity. It was right for 22 of 50 published cases (44%), where always saying “no selectivity” is right for 25. Of the 25 selective cases it got 6 and had 3 backwards, and it called 9 of the other 25 selective. Where all the functionals agreed it was right for 19 of 38. On 24 further cases it got 11, as does that same guess. This tests the slabs, the energies and that rule together, and says nothing of any one energy's accuracy. The simpler comparisons of rates that are given here weren't tested themselves, and neither they nor the methods' agreement should be read as a forecast of whether or where a film grows. Each surface is one small, ideal patch, which is taken to stay as it is. A rate is that of the most reactive site that was found, however scarce, so a face with few such sites can seem as reactive as one with many. Steps, grain boundaries, dirt, later reactions, the precursor's decomposition in the gas and the growth of nuclei are left out, so a ratio of first steps' rates isn't a film's selectivity. This method's transition states missed our check against measurements: r²SCAN+rVV10 put 18 of 19, mostly of small molecules on silicon and metals, lower against the gas than experiments do, and was off by 0.38 eV on average (76% of their mean size, or 3.7 decades in a rate at 250 °C), and rev-vdW-DF2 by 0.30 eV (59%). A second check judged r²SCAN+rVV10's mean errors by pass marks that we fixed beforehand. Its measurements are mostly of small molecules, and its desorptions mostly of weakly bound ones, near 200 K. The 55 free-energy barriers to desorption from metals were 22% off, mostly too high, which passes, but is no better than guessing one value for all (rev-vdW-DF2 was 30% off, mostly too low, and misses). Without Au and Ag r²SCAN+rVV10's error is 32%, which would miss. The 31 on bare oxides and graphite were 18% off, which passes (rev-vdW-DF2 was 29% off, and misses). The 20 prefactors of desorption were 1.5 decades off, mostly too high, which only just passes, but is no better than guessing one value for all. The 16 free-energy barriers to a first reaction on metals were 26% off, mostly too low, which misses (rev-vdW-DF2 was 26% off, mostly too low, and misses). The 14 free-energy barriers to a layer's decomposition on metals were 51% off, mostly too high, which misses, and is no better than guessing one value for all (rev-vdW-DF2 was 50% off, and misses). The worst was four times too high, in a perfect layer that left its fragments no free site, and 3 more layers gave no value. The 10 chances that a precursor reacts at a collision were 4.2 decades off, too high in 8, which misses, and is no better than guessing one value for all (rev-vdW-DF2 was 4.0 decades off, too high in 8, and misses). About half of those references are our estimates from the dose that saturates a face, whereas the calculation is for its best site. The 12 chances that H₂ or CH₄ reacts at a collision with a metal were 1.6 decades off, too high in 12, which passes (rev-vdW-DF2 was 1.0 decades off, too high in 10, and passes). The 43 full layers' densities were 27% off, which misses. On metals the outcome was right for 42 of 43 molecules that react on heating, and 18 of 27 that leave whole, which misses. Another 5 of its slowest cases hadn't ended. No rate was checked for a precursor of Mo, Ru or Hf, on a native oxide, or for any precursor on a layer. The SiO₂ slab isn't in its lowest form. The values here count from the slab as it was prepared, unless they say otherwise.", "definitions": "Energies are electronic ones, in eV, with no zero-point term. A binding energy, a top and a reaction energy count from the surface and the molecule apart, and are negative where they lie lower. A reaction's top is its highest saddle, or what stands in for one, and its products may lie higher still. Its barrier is that top above the whole molecule's bound state, as it's given. No barrier was searched between that state and the gas or a path's start, so the desorption barrier is taken as the binding's size. A reaction's values are those of the site where its path was followed, and its product may lie lower at another. A table of the fastest reaction's rates takes each method's own fastest at each temperature. But on a layer each reaction's way in from the gas was followed too, and gives the top where it's the harder step. A layer's loss counts from the intact layer, with any co-reactant apart. It's that of one of the better-held molecules, so a weaker one may go sooner, and the last ones later. A method that has no value for it is given r²SCAN+rVV10's in the fates. Those and the uptakes are a freshly dosed layer's, before any co-reactant. A star marks what is bound to the surface, and ·H a molecule or ligand that has taken up a hydrogen.", "rates": {"about": "Rates are by transition-state theory, from each named method's energies on r²SCAN+rVV10's structures, with a value for each temperature. The spread is the range of the methods' logarithms. rev-vdW-DF2 and optB88-vdW are close kin, so their agreement shows little. Gases are ideal, with their translation, rigid rotation, symmetry number and spin. Calculated vibrations are r²SCAN+rVV10's harmonic ones, of the whole molecule and of the surface's light atoms that it engages. A small imaginary one counts as real, and any under 50 cm⁻¹ is raised to that. Estimated vibrations come from a rule of ours, which turns a gas's rigid motions into soft vibrations and is fitted to calculated ones, so their prefactors are only typical ones. On 919 calculated states, most of them outside that fit, it misses the free energy's thermal part by 12% on average (about 13-fold in a rate at 280 °C), and by far more with bulky ligands, so it's shifted to match a like calculated state where there is one. For a bulky precursor that is bonded or reacting on an insulator's layer, that shift instead comes from fits of ours to how tightly its structure is held, made on about 4,000 calculated states. With each face left out in turn, they miss those states' thermal part by 5% on average (about threefold in a rate at 250 °C). They're less sure in the most crowded states, and at a top that is no saddle. On a conductor's layer the same fits are used, and are less sure, since they were made on insulators. They're corrected there by half of their mean miss on the clean face, for that precursor or else for others. Every site is taken to cover 0.2 nm², to match the calculated one, to ignore its neighbours and to trap each molecule that strikes it while it's empty. Desorption follows from that by detailed balance. “At once” marks a constant over kT/h, about 10¹³ s⁻¹, where this theory fails and no spread is given. A reaction's rate is how fast an unreacted site is converted for good, if that were its only reaction. A product can fall back until its by-product leaves, or until a further step uses it up, which is assumed to take a second. Only the time that a site spends unreacted is counted, so a rate can exceed that step's. A layer's group that leaves as a molecule counts as lost only once it's in the gas. An H atom that splits off an arriving molecule on a metal is assumed not to return. The rate includes the wait for a molecule, so it can't exceed the collisions, and methods that all reach that limit may still differ on the barrier. Tunnelling, other conformers and a weakly bound molecule's free gliding are left out, so the spread isn't the whole error. These are single steps on an ideal face, and not rates of growth.", "celsius": [150, 250, 350], "pressures_Pa": {"precursor": 10, "inhibitor": 100, "co-reactant": 100}}, "surfaces": {"W(110)": {"is": "bare W(110)", "work_function_eV": {"r²SCAN+rVV10": 4.99}}, "SiO₂": {"is": "amorphous SiO₂ with 4.1 OH per nm²", "note": "This is one patch of 1.5 nm² of one glass, whose sites differ from each other and from other patches'. It has strained small rings, and hollows about 5 Å deep.", "slab's_band_edges_from_the_vacuum_eV": {"r²SCAN+rVV10": {"highest_filled": -8.15, "lowest_empty": -1.93}, "HSE06-D3(BJ)": {"highest_filled": -9.09, "lowest_empty": -1.75}}}}, "precursor_on_the_clean_surfaces": {"SiO₂": {"cell": "1.45 nm², 101 atoms before the gas, 1×1 k-points and 540 eV", "whole_molecule": {"held_by": "no bond or hydrogen bond, going by distances", "shortest_distances_Å": {"its C to the face's H": 2.1}, "bader_charge_of_the_bound_molecule_e": 0.06, "binding_energy_eV": {"r²SCAN+rVV10": -1.2, "rev-vdW-DF2": -1.09, "optB88-vdW": -1.44, "HSE06-D3(BJ)": -1.35, "ωB97M-V": -1.3, "spread": "0.35 eV (29%)"}, "vibrations": "calculated", "desorption": {"log10_prefactor_per_second_at_250_C": 18.1, "log10_rate_constant_per_second": {"r²SCAN+rVV10": [5.3, 7.8, 9.4], "rev-vdW-DF2": [6.6, 8.9, 10.3], "optB88-vdW": [5.5, 7.5], "HSE06-D3(BJ)": [3.4, 6.3, 8.2], "ωB97M-V": [4.1, 6.8, 8.6]}}}, "fastest_reaction_by_r²SCAN+rVV10_at_250_C": {"equation": "O–H* + HfCp₂Me₂ → O–Hf(C₅H₅)₂Me* + CH₄", "doubts": ["Some of these results are doubtful; see the notes after them."], "sort": "exchange of its Me with the face's O–H", "lengths_at_its_top_Å": {"O–H, parting": 1.31, "Hf–C, parting": 2.43, "H–C, forming": 1.32, "Hf–O, forming": 3.58}, "reaction_energy_with_the_by_product_in_the_gas_eV": {"r²SCAN+rVV10": -2.51, "rev-vdW-DF2": -2.42, "optB88-vdW": -2.74, "HSE06-D3(BJ)": -2.58, "ωB97M-V": -2.59, "spread": "0.32 eV (13%)"}, "desorption_barrier_of_the_by_product_eV": {"r²SCAN+rVV10": 0.16, "rev-vdW-DF2": 0.15, "optB88-vdW": 0.22, "HSE06-D3(BJ)": 0.18, "ωB97M-V": 0.18, "spread": "0.07 eV (44%)"}, "vibrations": "calculated", "log10_prefactor_per_second_at_250_C": 12.4, "notes_on_the_results": {"doubts": ["Another proposed path, which might be lower, came to nothing in DFT."]}}, "other_reactions": [{"equation": "O–H* + HfCp₂Me₂ → O–Hf(C₅H₅)Me₂* + CpH", "doubts": ["Some of these results are doubtful; see the notes after them."], "r²SCAN+rVV10": {"reaction_energy_with_the_by_product_in_the_gas_eV": -0.49}, "notes_on_the_results": {"doubts": ["Its saddle is very loose, or another motion's."]}}]}}, "inhibitor_on_the_clean_surfaces": {"W(110)": {"cell": "1.13 nm², 64 atoms before the gas, 3×3 k-points and 540 eV", "whole_molecule": {"held_by": "2 bonds between its O and the face's W and 6 bonds between its C and the face's W", "shortest_distances_Å": {"its C to the face's W": 2.2}, "its_most_stretched_bond": "C–O, by 11%", "bader_charge_of_the_bound_molecule_e": -1.36, "binding_energy_eV": {"r²SCAN+rVV10": -3.12, "rev-vdW-DF2": -2.61, "optB88-vdW": -2.42, "spread": "0.70 eV (22%)"}, "vibrations": "calculated", "desorption": {"log10_prefactor_per_second_at_250_C": 20.7, "log10_rate_constant_per_second": {"r²SCAN+rVV10": [-16.9, -9.7, -4.8], "rev-vdW-DF2": [-10.7, -4.7, -0.6], "optB88-vdW": [-8.5, -2.9, 0.9], "spread": [8.4, 6.8, 5.7]}}}, "fastest_reaction_by_r²SCAN+rVV10_at_250_C": {"equation": "Hacac → C₅H₇O₂* + H*, by C–H scission", "doubts": ["Some of these results are doubtful; see the notes after them."], "sort": "scission of one of its C–H bonds", "lengths_at_its_top_Å": {"C–H, parting": 1.46}, "bader_charge_of_the_gas's_atoms_at_its_end_e": -1.91, "barrier_eV": {"r²SCAN+rVV10": 0.19, "rev-vdW-DF2": 0.18, "optB88-vdW": 0.21, "spread": "0.03 eV (16%)"}, "vibrations": "calculated", "log10_prefactor_per_second_at_250_C": 13.2, "notes_on_the_results": {"doubts": ["Its reaction energy is that of a lower form of the product, to which no way was calculated."]}}, "log10_rate_of_the_fastest_reaction_per_site_per_second": {"r²SCAN+rVV10": [5.4, 5.4, 5.3], "rev-vdW-DF2": [5.4, 5.4, 5.3], "optB88-vdW": [5.4, 5.4, 5.3], "spread": [0.0, 0.0, 0.0]}, "other_reactions": [{"equation": "Hacac → acac* + H*, by O–H scission"}]}, "SiO₂": {"cell": "1.45 nm², 101 atoms before the gas, 1×1 k-points and 540 eV", "whole_molecule": {"held_by": "1 hydrogen bond between its O and the face's H", "shortest_distances_Å": {"its O to the face's H": 1.67}, "bader_charge_of_the_bound_molecule_e": 0.05, "binding_energy_eV": {"r²SCAN+rVV10": -1.15, "rev-vdW-DF2": -1.07, "optB88-vdW": -1.32, "HSE06-D3(BJ)": -1.18, "ωB97M-V": -1.15, "spread": "0.25 eV (22%)"}, "vibrations": "calculated", "desorption": {"log10_prefactor_per_second_at_250_C": 18.1, "log10_rate_constant_per_second": {"r²SCAN+rVV10": [5.5, 7.9, 9.5], "rev-vdW-DF2": [6.5, 8.7, 10.2], "optB88-vdW": [3.5, 6.3, 8.2], "HSE06-D3(BJ)": [5.1, 7.6, 9.3], "ωB97M-V": [5.5, 7.9, 9.6], "spread": [3.0, 2.0]}}}, "fastest_reaction_by_r²SCAN+rVV10_at_250_C": {"equation": "OH* + Hacac → acac* + H₂O", "doubts": ["Some of these results are doubtful; see the notes after them."], "sort": "condensation of its O–H with the face's O–H group", "lengths_at_its_top_Å": {"O–H, parting": 1.37, "Si–O, parting": 1.82, "H–O, forming": 1.07, "Si–O, forming": 1.77}, "barrier_eV": {"r²SCAN+rVV10": 1.35, "rev-vdW-DF2": 1.36, "optB88-vdW": 1.5, "HSE06-D3(BJ)": 1.45, "ωB97M-V": 1.43, "spread": "0.15 eV (11%)"}, "desorption_barrier_of_the_by_product_eV": {"r²SCAN+rVV10": 0.53, "rev-vdW-DF2": 0.36, "optB88-vdW": 0.45, "HSE06-D3(BJ)": 0.33, "ωB97M-V": 0.49, "spread": "0.20 eV (38%)"}, "vibrations": "calculated", "log10_prefactor_per_second_at_250_C": 11.8, "notes_on_the_results": {"doubts": ["A stretch of its way has no located saddle, and a higher one may lie there."]}}, "log10_rate_of_the_fastest_reaction_per_site_per_second": {"r²SCAN+rVV10": [-4.3, -3.6, -3.2], "rev-vdW-DF2": [-5.4, -4.6, -4.0], "optB88-vdW": [-4.3, -3.5, -3.0], "HSE06-D3(BJ)": [-4.3, -4.2, -3.7], "ωB97M-V": [-4.2, -4.0, -3.8], "spread": [1.2, 1.1, 1.0]}, "other_reactions": [{"equation": "Hacac → acac* + H*, by O–H scission, opening one of the face's Si–O bonds", "notes_on_the_results": {"doubts": ["At 250 °C its product mostly falls back."]}}]}}, "inhibitor_layers": {"W(110)": {"form": "a layer of C₅H₇O₂ from Hacac, held by C–W and O–W bonds (Hacac → C₅H₇O₂* + ½ H₂)", "molecules_in_the_cell": 4, "molecules_per_nm2": 2.7, "height_Å": 4.1, "bonds_to_the_face": {"C–W": {"for_each_molecule": 4.0, "mean_Å": 2.34}, "O–W": {"for_each_molecule": 4.5, "mean_Å": 2.16}}, "share_of_the_face_hidden_from_above": 0.91, "widest_opening_from_above_Å": 1.3, "widest_opening_with_one_missing_Å": 5.1, "energy_of_adding_the_first_eV": {"r²SCAN+rVV10": -3.42, "rev-vdW-DF2": -3.03, "optB88-vdW": -3.04, "spread": "0.39 eV (11%)"}, "loss_by_H₂O": {"equation": "C₅H₇O₂* + H₂O → Hacac + OH*", "doubts": ["Some of these results are doubtful; see the notes after them."], "top_eV": {"r²SCAN+rVV10": 0.13, "rev-vdW-DF2": 0.26, "optB88-vdW": 0.24, "spread": "0.13 eV (100%)"}, "note": "In r²SCAN+rVV10 its top is crossed far faster than this, and the rate is set by the escape of what leaves.", "reaction_energy_with_the_by_product_adsorbed_eV": {"r²SCAN+rVV10": 0.06, "rev-vdW-DF2": 0.15, "optB88-vdW": 0.13, "spread": "0.09 eV"}, "reaction_energy_with_the_by_product_in_the_gas_eV": {"r²SCAN+rVV10": 2.45, "rev-vdW-DF2": 2.14, "optB88-vdW": 2.11, "spread": "0.34 eV (14%)"}, "the_same_with_the_product_settled_to_a_lower_form_which_the_rates_do_not_use_eV": {"r²SCAN+rVV10": 1.88, "rev-vdW-DF2": 1.63, "optB88-vdW": 1.62, "spread": "0.26 eV (14%)"}, "vibrations": "calculated", "notes_on_the_results": {"doubts": ["The layer is crowded, in that its weakest molecule gains 0.5 eV less than a lone one in r²SCAN+rVV10. Any one molecule's loss can relieve that, so a fast loss may only thin the layer."]}}}, "SiO₂": {"doubts": ["Some of these results are doubtful; see the notes after them."], "molecules_in_the_cell": 1, "molecules_per_nm2": 0.7, "height_Å": 4.3, "bonds_to_the_face": {"O–Si": {"for_each_molecule": 2.0, "mean_Å": 1.82}}, "hydrogen_bonds": {"the face's O–H to its O": {"for_each_molecule": 1.0, "mean_Å": 1.97}}, "share_of_the_face_hidden_from_above": 0.24, "widest_opening_from_above_Å": 8.0, "face's_protons_left_in_the_cell": {"O–H": 7}, "energy_of_adding_the_first_eV": {"r²SCAN+rVV10": -1.19, "rev-vdW-DF2": -1.0, "optB88-vdW": -1.19, "HSE06-D3(BJ)": -1.16, "ωB97M-V": -1.25, "spread": "0.25 eV (21%)"}, "notes_on_the_results": {"doubts": ["By r²SCAN+rVV10 this form wouldn't be taken up in 100 s at 100 Pa and then stay for a second, between 100 and 300 °C, so the layer may not form.", "The layer that we call full hides 24% of the face, not counting the face's own groups, and has an opening 8.0 Å wide. One more molecule can be added, and only our criterion on its energy stops the layer there."]}}}, "precursor_on_a_full_layer": {"SiO₂": "It wasn't calculated, since this layer isn't shown to stay at any of these temperatures, by any of the methods."}, "precursor_on_a_layer_with_one_molecule_missing": {"W(110)": {"cell": "1.48 nm², with 126 atoms in the slab and its layer, 2×2 k-points and a cutoff of 540 eV", "not_searched": ["No further reaction was searched, since in the learned potential the precursor reacts freely with the face itself."], "whole_molecule": {"held_by": "bonding of its C to the face's W", "shortest_distances_Å": {"its C to the face's W": 2.21}, "height_of_its_Hf_above_the_undisturbed_layer's_highest_heavy_atom_Å": 1.0, "bader_charge_of_the_bound_molecule_e": -1.11, "binding_energy_eV": {"r²SCAN+rVV10": -1.9, "rev-vdW-DF2": -1.59, "optB88-vdW": -1.56, "spread": "0.34 eV (18%)"}, "vibrations": "estimated", "desorption": {"log10_prefactor_per_second_at_250_C": 20.2, "log10_rate_constant_per_second": {"r²SCAN+rVV10": [-2.2, 2.1, 5.0], "rev-vdW-DF2": [1.5, 5.1, 7.5], "optB88-vdW": [1.9, 5.4, 7.7], "spread": [4.1, 3.3, 2.7]}}}, "fastest_reaction_by_r²SCAN+rVV10_at_250_C": {"equation": "HfCp₂Me₂ → Hf(C₅H₅)₂Me* + Me*", "doubts": ["Some of these results are doubtful; see the notes after them."], "sort": "scission of its Hf–Me bond", "vibrations": "estimated", "notes_on_the_results": {"doubts": ["Its energy rises all the way to its products, with no transition state. By r²SCAN+rVV10 at 250 °C its product mostly falls back, so its rate rests on the assumed further step, and would be higher if that is quicker, as when its parts move apart on the metal or one of them desorbs."]}}, "log10_rate_of_the_fastest_reaction_per_site_per_second": {"r²SCAN+rVV10": [-11.3, -9.1, -8.5], "rev-vdW-DF2": [-10.8, -9.7, -10.6], "optB88-vdW": [-9.2, -8.7, -9.8], "spread": [2.1, 1.0, 2.1]}}, "SiO₂": "It wasn't calculated, since this layer isn't shown to stay at any of these temperatures, by any of the methods."}, "comparison": {"about": "These are calculated steps on ideal slabs, and no forecast of whether or where a film grows, even where the methods agree. A rule that we built on such steps called 22 of 50 published cases of selective deposition rightly (44%), where always saying “no selectivity” gets 25. What follows comes from the same states as the rates above. The precursor's uptake is how often an empty site gains it for at least a second. Where the bound molecule stays that long, every collision is assumed to count, less any that a calculated saddle before that state turns back. Otherwise it's the collisions times the chance of its likeliest reaction that leaves its central atom there. It has a range where a product can fall back or carry that atom off, or where the whole molecule, if it ignored its neighbours, would fill most sites but leaves within a second, as the further step that uses that state up takes a second or no time. Where r²SCAN+rVV10 has a by-product leave within that second, its calculated exit is the further step, and gives no range. By our own criterion the inhibitor stays where a lone molecule takes the layer's form within 100 s at 100 Pa, and then can't return to the gas within a second. A form that loses an H to a metal, or an acidic one to a bare metallic nitride's N or a metal's adsorbed O (whose hop to the metal is assumed), stays instead unless it's over 0.2 eV uphill in free energy, with that H adsorbed or gone as H₂ at 0.1 Pa, and always where we lack the H's energy. The layer is then taken to be complete, unless heat removes one of its molecules, or takes one over the top of a scission on a metal (other than a β hydrogen's), within a second, which may only thin it, and the precursor then has no rate. Nor has it where a form that wouldn't last crosses such a top, or loses one of two fragments other than H, sooner than it returns to the gas. Otherwise, where no form stays the surface is taken to be clean, though a few molecules may still break there, and where only another form does, whose layer wasn't calculated, the precursor has no rate. A layer is full by our own cut-off on what a further molecule gains, and a missing molecule's site is as it was before the inhibitor came. Further bonds, cross-links and reactions of a molecule's leftover ligands are left out, and only a few sorts of loss were searched. A form that has given off a by-product is assumed not to return, though on a hydroxylated oxide it might, by taking a neighbouring OH's proton.", "the_inhibitor's_fate": {"W(110)": {"note": "These leave out its decomposition, which has no calculated rate.", "r²SCAN+rVV10": ["stays unless it decomposes", "stays unless it decomposes", "stays unless it decomposes"], "rev-vdW-DF2": ["stays unless it decomposes", "stays unless it decomposes", "stays unless it decomposes"], "optB88-vdW": ["stays unless it decomposes", "stays unless it decomposes", "stays unless it decomposes"]}, "SiO₂": {"r²SCAN+rVV10": ["reacts too slowly to stay", "doesn't stay", "doesn't stay"], "rev-vdW-DF2": ["reacts too slowly to stay", "doesn't stay", "doesn't stay"], "optB88-vdW": ["reacts too slowly to stay", "doesn't stay", "doesn't stay"], "HSE06-D3(BJ)": ["reacts too slowly to stay", "doesn't stay", "doesn't stay"], "ωB97M-V": ["reacts too slowly to stay", "reacts too slowly to stay", "doesn't stay"]}}, "log10_of_the_precursor's_uptake_on_W(110)_over_that_on_SiO₂": {"without the inhibitor": {"r²SCAN+rVV10": [0.0, 0.0, 0.3], "rev-vdW-DF2": [0.0, 0.1, 0.4], "optB88-vdW": [0.0, 0.0, 0.0], "spread": [0.0, 0.1, 0.4]}}, "at_250_C": {"the inhibitor": "By r²SCAN+rVV10, on W(110) the inhibitor stays unless it decomposes, and on SiO₂ it doesn't stay. On W(110) the layer's form comes from scission of its O–H bond, but a lone molecule mostly reacts by scission of one of its C–H bonds, from which no way to that form was calculated. On W(110) no rate is given for the layer's loss by heat. On SiO₂ the inhibitor would react in about 10^3.6 s, so a longer dose or a slightly lower barrier would leave some of it.", "without the inhibitor": "By r²SCAN+rVV10, on W(110) the precursor binds by 4.4 eV and stays, and is assumed to be taken up at every collision, which is an upper limit, as any barrier on its way in is left out. On W(110) its bound state already has a bond far longer than in the gas, and so is partly reacted. On SiO₂ the precursor is taken up by reacting (O–H* + HfCp₂Me₂ → O–Hf(C₅H₅)₂Me* + CH₄), at about 10^4 s⁻¹. Its calculated uptake is within tenfold on the two by all 3 methods. It's over 1 s⁻¹ on both by all 3 methods."}}, "run_times": {"about": "Measured hours of all the calculations that this pair draws on, most of which other records share. A card is a GPU.", "programs": ["dft", "dft", "PET-MAD-S 1.6.0", "simple-dftd3 1.7"], "r²SCAN+rVV10": {"core_hours": 1268.82, "card_hours": 0.38}, "rev-vdW-DF2": {"core_hours": 119.51}, "optB88-vdW": {"core_hours": 130.02}, "HSE06-D3(BJ)": {"core_hours": 0.3, "card_hours": 0.12}, "ωB97M-V": {"core_hours": 0.85, "card_hours": 0.25}, "searches, and other runs": {"core_hours": 482.28, "card_hours": 0.28}}}